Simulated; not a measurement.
{"formula": "CrP4", "space_group": "C2/c", "property": "relaxed structure and ground state", "method": {"name": "LAK", "program": "VASP 6.6.1", "in_general": "The crystal is relaxed with density functional theory in VASP, a plane-wave PAW code, using LAK, a meta-GGA functional, with spin. DFT starts from a learned potential's guess (PET-MAD or PET-OMat) where that lies near the starting structure, and from the starting structure too where the guess goes far. A few collinear magnetic orders are tried wherever a moment survives, and the relaxation keeps the starting symmetry unless such an order lowers it. All this is at 0 K, for perfectly ordered crystals, without zero-point energy, spin–orbit coupling, a Hubbard U or long-range dispersion forces. VASP gives the energies, forces and stresses, and our own optimiser moves the atoms and the cell, with the stress corrected for the finite cutoff."}, "values": {"volume_Å3_per_atom": 16.59, "density_g_per_cm3": 3.52, "formation_energy_eV_per_atom": -0.237, "band_gap_eV": 0.0, "magnetic_order": "ferromagnetic", "net_spin_moment_μB_per_formula_unit": 2.0, "largest_atomic_spin_moment_μB": 2.11}, "structure": {"cell": {"a": 5.255, "b": 11.001, "c": 6.244, "beta": 113.17}, "sites": [["Cr", "4e", 0, 0.0812, 0.25], ["P", "8f", 0.2253, 0.2619, 0.8157], ["P", "8f", 0.2289, 0.4229, 0.3213]], "relaxed_in": "LAK", "starting_structure": "a calculated one from the Materials Project", "before_relaxation": {"space_group": "C2/c", "cell": {"a": 5.174, "b": 10.696, "c": 5.725, "beta": 110.62}, "sites": [["Cr", "4e", 0, 0.061, 0.25], ["P", "8f", 0.2263, 0.2801, 0.8097], ["P", "8f", 0.2274, 0.4114, 0.3226]]}}, "notes_on_the_results": {"notes": ["Relaxed CrP₄: space group C2/c, 10 atoms in the primitive cell, 16.59 Å³ per atom, 3.52 g/cm³", "Neighbours: Cr has 6 P (2 at 2.39, 2 at 2.40 and 2 at 2.49 Å) [CrP₆ octahedron, angles 85 to 94°]. P1 has 3 P (1 at 2.18, 1 at 2.23 and 1 at 2.25 Å) and 1 Cr at 2.39 Å. P2 has 2 P at 2.21 and 2.25 Å and 2 Cr at 2.40 and 2.49 Å. The shortest Cr–Cr distance is 3.60 Å.", "Formation energy: −0.237 eV per atom, from antiferromagnetic bcc Cr (space group Im-3m) and black P (space group Cmce; measured enthalpies usually start from red P or else from white P, which lies higher).", "Magnetism: ferromagnetic, with a net moment of 2.00 μB per formula unit (μ₀M = 0.281 T). The moments within atomic spheres, whose radii are about 0.4 of each atom's shortest bond and so grow with it, are Cr 2.11, P1 −0.04, P2 −0.04 μB.", "This is the lowest state found from 27 collinear starts. On one structure close to the final one, rougher runs with fewer k-points give the states these energies in meV per Cr, by the share of Cr–Cr pairs that are opposed: parallel, 0; none at 3.60 Å and half at 4.90 Å, +30; none at 3.60 Å and all at 4.90 Å, +60; all at 3.60 Å and all at 4.90 Å, +87. With each relaxed and with the full k-points, the best other state lies 26 meV per Cr higher. The list leaves out further states, from +92 up.", "Band gap (LAK): none, so it is a metal. Its electrons could fill whole bands, but these overlap the next by at least 1.11 eV. The density of states at the Fermi level, averaged over about 0.1 eV, is 0.23 per eV per atom. Its spin polarisation is 100%, in favour of the minority spin. It is a half-metal: the majority spin has a gap of 1.28 eV, with the Fermi level 0.63 eV above the gap's lower edge."]}, "run_times": {"this_calculation": ["VASP, LAK single point, 15 runs (10 atoms, light settings): from 1.8 min (160 k-points) to 37 min (36 k-points, spin-polarised) on 4 vCPUs, summing to 2.1 h.", "VASP, LAK single point, 23 runs: from 2.8 min (10 atoms, 360 k-points) to 2.8 h (20 atoms, 96 k-points, spin-polarised, light settings) on 16 vCPUs, summing to 8.7 h.", "The learned potential PET-OMat, finite-difference Hessian to precondition DFT's relaxation, 11 runs: from 9 s to 15 s (both of those: 20 atoms) on 4 vCPUs (AMD EPYC), summing to 2.4 min.", "VASP, LAK relaxation, 4 runs: from 7.0 min (10 atoms, 120 k-points, spin-polarised, 3 steps) to 38 min (10 atoms, 180 k-points, spin-polarised, 7 steps) on 16 vCPUs, summing to 84 min.", "VASP, LAK relaxation, 7 runs (20 atoms, spin-polarised): from 27 min (75 k-points, 7 steps) to 78 min (168 k-points, 7 steps) on 32 vCPUs, summing to 5.4 h.", "VASP, LAK single point with band energies (10 atoms, 336 k-points, bands at 440 k-points, spin-polarised): 46 min on 16 vCPUs (AMD EPYC).", "Together these used 354 vCPU-hours."]}}